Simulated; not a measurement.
{"series": "B in place of the Si on the dangling bonds in a stack of SiO₂ on Si(110)", "what_changes": "the site", "about": "These values are gathered from the members' own records, and the series may have further members that aren't given here. A pair of members is compared in the methods that have both. The methods disagree on it if two put it in opposite orders, each by more than any stated margin, and it's otherwise too close to tell if one is within that margin. Signs are counted likewise. A percentage is null where the mean size is within the margin. Agreement between methods doesn't show that they're right.", "quantities": [{"quantity": "the energy that passivation takes up, in eV, with atoms exchanged with their elements and the Fermi level at mid-gap in Si", "methods_and_checks": ["Plane-wave PAW DFT, with waves that fade out about a cutoff of 510 eV and end at 561, the one k-point (¼, ¼, ¼) and 0.01 eV of Gaussian smearing. The meta-GGA r²SCAN and the screened hybrid HSE06 each relaxed all the atoms, at a fixed lattice. The learned potential PET-MAD proposed the forms. Each defect is in its lowest held charge, and a group such as OH is whole unless a note says otherwise. A layer's band edges are calculated apart, in the same functional on a k-mesh, and lined up by the potential at its inner atoms. They are the bulk material's, and lack a thin layer's confinement, though a monolayer's are those of the lone sheet. A crystal's have r²SCAN's shift from spin–orbit coupling, which nothing else has, and a glass's lie in the tails of its bands. Against 10 measured activation energies of H₂'s reaction with dangling bonds and of the H's loss, with zero-point terms, HSE06 was 0.35 eV off on average (16% of their size). That missed our marks, but beat predicting no change between like cases. The others' mean misses were: HISS 0.36 eV (17%), r²SCAN 0.39 eV (18%). At the Si and Ge of a channel, its barriers counted from H₂ in the gas were on average 0.33 eV too low (21%), and its energies to free an H atom 0.48 eV too high (18%). Some of the measured barriers count from H₂ dissolved in the oxide, which could move that first error by 0.1 eV (6%) either way. Those are all in Si, SiGe, SiC or SiO₂, and no other material's, passivant's or step's energy was checked. r²SCAN's anharmonic X–H stretches were on average 2.6% from 12 measured ones, some of them on free surfaces. That failed our check, as it did no better between like cases than predicting no change. Against 10 measured levels of dangling bonds at Si and SiC under SiO₂, HSE06 was 0.58 eV off on average (28% of the gap). That failed our check, as it did no better between like cases than predicting no change. On Si its +1/0 levels were on average 0.31 eV too low (28%), and its 0/−1 levels 0.13 eV too high (12%). On SiC those of a C adatom over a second-layer C, which may not be the measured centre, were 2.01 eV too high (62%). Against 46 measured levels of main-group defects in bulk crystals, placed in the middle of such stacks' channels, HSE06 gave a value for 43, and was 0.13 eV off on average (7% of the gap). That missed our marks, but beat predicting no change between like cases. Against 24 measured levels of transition metals placed likewise, HSE06 was 0.18 eV off on average (13% of the gap). That passed our check. Against 9 measured levels in insulators, which are less surely assigned, HSE06 gave a value for 7, and was 0.54 eV off on average (8% of the insulator's calculated gap), mostly too low. That missed our marks, but beat predicting no change between like cases. Against 36 measured valence offsets at insulators, HSE06 was 0.73 eV off on average (36% of their size), mostly too low. That missed our marks, but beat predicting no change between like cases. HSE06's isotropic hyperfine couplings were a median of 22% from 9 measured ones. That missed our marks, but beat predicting no change between like cases. For SiO₂ on Si(110), the HSE06 barrier for holes from Si into amorphous SiO₂, as a mean over its interfaces, is 0.91 eV (20%) under the median of 4 laboratories' measurements. For SiO₂ on Si(110), the HSE06 barrier for electrons from the valence edge of Si into amorphous SiO₂, as a mean over its interfaces, is 0.33 eV (8%) under the median of 2 laboratories' measurements."], "members": [{"member": "a dangling bond on Si, backed by three O, at H127, 4.3 Å into the amorphous SiO₂ from interface 2, Si(110) under SiO₂", "note": "At mid-gap HSE06 has the charge +1 when bare, and 0 with the passivant.", "HSE06": -1.52, "HISS": -1.36, "r²SCAN": -1.45}, {"member": "a dangling bond on Si, backed by two O and one Si, at H123, 1.4 Å into the amorphous SiO₂ from interface 1, Si(110) under SiO₂", "note": "At mid-gap HSE06 has the charge +1 when bare, and 0 with the passivant.", "HSE06": -1.01, "HISS": -0.95, "r²SCAN": -0.93}], "agreement": {"margin": 0.05, "all methods": {"on_each_member's_sign": {"agree": 2, "disagree": 0}, "on_each_pair's_order": {"agree": 1, "disagree": 0}}, "HISS against HSE06": {"on_each_member's_sign": {"agree": 2, "disagree": 0}, "on_each_pair's_order": {"agree": 1, "disagree": 0}, "mean_difference": 0.11, "mean_absolute_difference_as_percent_of_the_mean_size": 8.7, "mean_absolute_difference_in_changes_between_members_as_percent_of_their_mean_size": 19.6}, "r²SCAN against HSE06": {"on_each_member's_sign": {"agree": 2, "disagree": 0}, "on_each_pair's_order": {"agree": 1, "disagree": 0}, "mean_difference": 0.075, "mean_absolute_difference_as_percent_of_the_mean_size": 5.9, "mean_absolute_difference_in_changes_between_members_as_percent_of_their_mean_size": 2.0}}}]}